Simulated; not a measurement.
{"formula": "Rb3LiCr2Br9", "space_group": "P-3m1", "property": "refractive index and optical absorption", "method": {"name": "r²SCAN+U+rVV10 by independent particles, moved to HSE06's gap, without excitons, local fields, phonons or spin–orbit coupling", "program": "dft", "known_error": "We have no test on magnets, and in our tests on 54 other crystals with direct gaps over 1.2 eV, it missed the refractive index measured below the gap by 3% on average."}, "notes": ["In a magnet one shift for all transitions is crude, and those within an ion's own shell, which colour many such crystals, are missing. Its magnetic order, with its orbitals, has less symmetry than the given structure, and so adds to any difference between polarisations. Domains, or warmth, would average that part out.", "HSE06 can hold up moments and open a false gap in a compound that is really a metal, as many with one d electron or a mixed valence are.", "The onsets share the error of HSE06's gap. In our tests on 44 magnetic insulators of 3d metals, HSE06 missed the measured gap, mostly an edge of absorption, by 0.7 eV on average, and was usually too wide.", "The remaining notes are on the crystal's structure and ground state.", "In our tests on five chlorides and bromides, the gap in r²SCAN with a U was up to 1.5 eV too narrow.", "r²SCAN+U+rVV10 can choose the wrong magnetic order, or give one to a crystal that really has none."], "caution": "Some of these results are doubtful; see the notes after them.", "values": {"refractive_index_at_long_wavelengths": 2.91, "electronic_permittivity": 8.49, "refractive_index_at_589_nm": 1.99, "refractive_index_at_589_nm_by_polarisation": {"across c": 2.07, "along c": 1.84}, "birefringence_at_long_wavelengths": 1.562, "birefringence_at_589_nm": 1.177, "abbe_number": null, "onset_of_direct_absorption_at_1_per_μm_eV": 0.47, "onset_above_band_gap_eV": 0.09, "onset_of_direct_absorption_at_10_per_μm_eV": 0.58, "direct_absorption_at_589_nm_per_μm": 5.6, "efficiency_of_an_ideal_solar_cell_0.5_μm_thick_by_direct_absorption_percent": 8.5}, "structure": {"cell": {"a": 7.382, "c": 9.062}, "sites": [["Rb", "1a", 0, 0, 0], ["Rb", "2d", "1/3", "2/3", 0.3411], ["Li", "1b", 0, 0, 0.5], ["Cr", "2d", "1/3", "2/3", 0.8297], ["Br", "3e", 0.5, 0, 0], ["Br", "6i", 0.1695, 0.8305, 0.674]], "relaxed_in": "r²SCAN+U+rVV10 (U = 1 eV on Cr)", "starting_structure": "a calculated one from the Alexandria database"}, "ground_state": {"method": "r²SCAN+U+rVV10", "program": "dft", "energy_above_hull_meV_per_atom": 35, "magnetic_order": "ferromagnetic", "kind_of_order_is_decided_in_this_method": false}, "notes_on_the_results": {"notes": ["Every transition is moved up by 0.21 eV, which makes the least direct gap 0.46 eV, as in HSE06. The band gap in HSE06 is 0.38 eV, and without phonons nothing is absorbed between the two.", "The transition across r²SCAN+U+rVV10's least direct gap, at L, is weak: its Kane energy 2|p|²/m is 0.72 eV, as a mean over polarisations (0.77 across c and 0.62 along c). No transition at that point up to 3.0 eV higher has a mean Kane energy of 1 eV.", "Some polarisation reaches 1 per μm at 0.46 eV, and at 0.56 eV all of them do, a spread of 0.10 eV.", "Up to 7 eV, the mean ε₂, smoothed by 0.1 eV, has peaks of 10 at 0.6 eV, 1.6 at 2.3 eV, 1.1 at 4.1 eV and 3.3 at 5.1 eV.", "Light of 589 nm lies above the direct gap, so the index there is the real part of a complex one, which we haven't tested and which can change fast with the wavelength. The mean index doesn't rise from 656 nm to 486, where it is 1.80 and 1.75, so it has no Abbe number.", "Sunlight (AM1.5G) offers 67.2 mA/cm² above the band gap of 0.38 eV, of which a film 500 nm thick on a mirror, with no reflection at its front, absorbs 66.4 by direct transitions. With only the radiative loss of a perfect absorber with that gap, a film's efficiency would be 8.5%.", "The order of its spins splits polarisations that the given structure makes alike, so the spread of the onsets is unsure, and the birefringence may owe something to that order.", "Where absorption is strong near so narrow a direct gap, a small error in that gap changes the index greatly, even at long wavelengths. So the index, the permittivity and any birefringence may be far off.", "The remaining notes are on the crystal's structure and ground state.", "The magnetic order is undecided, since an order that lay near or below parallel spins in rougher runs has no final run on this structure.", "A distortion to a lower symmetry strains the crystal by up to 0.5% and shifts atoms by up to 0.06 Å, which is averaged out in the structure that is given."]}, "run_times": {"this_property": ["HSE06 single point with band energies, 3 runs (15 atoms, 3×3×3 k-mesh, spin-polarised): from 33 s (bands at 7 k-points) to 87 s (bands at 13 k-points) on 32 vCPUs (Intel Xeon), summing to 3.1 min.", "PBEsol+U single point, 2 runs (15 atoms, 8 k-points, spin-polarised): 12 to 14 s each on 4 vCPUs (Intel Xeon).", "PBEsol+U search for the lowest filling of the orbitals (15 atoms, 8 k-points, spin-polarised, light settings): 75 s on 4 vCPUs (Intel Xeon).", "r²SCAN+U+rVV10 single point with independent-particle optics (15 atoms, 100 k-points, 150 bands, k·p interpolation between the k-points, spin-polarised): 3.0 min on 16 vCPUs (Intel Xeon).", "r²SCAN+U+rVV10 single point with independent-particle optics (15 atoms, 100 k-points, 1 k-point for the optics, 30 empty bands, spin-polarised): 93 s on 16 vCPUs (Intel Xeon).", "Together these used 3.0 vCPU-hours."]}}